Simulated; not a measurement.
{"formula": "CsBiSiS4", "space_group": "P2_1/c", "property": "large polarons", "method": {"name": "r²SCAN+rVV10, by Fröhlich's model and Feynman's solution of it, from the band masses, the Born charges and the vibrations at Γ, with the response to a field in r²SCAN", "program": "dft", "known_error": "In our tests on six simple semiconductors and halides, the electrons' coupling lay within 20% of the value that follows from measurements in five (listed by Devreese, arXiv:cond-mat/0004497) and was half of it in CuCl (whose measured phonon we took from memory), and holes, edges of d or f bands and compounds of Pb, Bi or Po weren't tested."}, "notes": ["Spin–orbit coupling is left out. Where an edge is made of the levels of Bi, other than s levels, it can change that carrier's mass severalfold, and the other values change with the mass.", "Masses are in electron masses, at the polar phonons' energy from each band edge, and α is the Fröhlich coupling. The model leaves out short-range forces, which can trap a carrier whatever its α.", "Here k is in the reciprocal vectors of the cell that is given.", "The remaining notes are on the crystal's structure and ground state.", "Without spin–orbit coupling, the gap in r²SCAN+rVV10 of a compound of Pb, Bi or Po can be far wider than the real one, as it is in PbTe and Bi₂Te₃.", "With spin–orbit coupling a gap in r²SCAN+rVV10 is usually too narrow, so it needn't be nearer the real one than the gap without."], "structure": {"cell": {"a": 9.348, "b": 6.856, "c": 12.892, "beta": 109.01}, "sites": [["Cs", "4e", 0.0676, 0.2492, 0.3917], ["Bi", "4e", 0.448, 0.6606, 0.6307], ["Si", "4e", 0.3244, 0.7492, 0.3482], ["S", "4e", 0.1888, 0.7436, 0.4506], ["S", "4e", 0.2844, 0.5172, 0.2341], ["S", "4e", 0.2929, 0.4887, 0.756], ["S", "4e", 0.4406, 0.2169, 0.0533]], "relaxed_in": "r²SCAN+rVV10", "starting_structure": "a measured one from the Crystallography Open Database"}, "values": {"electron_frohlich_coupling": 2.67, "electron_polaron_binding_meV": 62, "electron_polaron_mass_m_e": 1.1, "hole_frohlich_coupling": null, "hole_polaron_binding_meV": null, "hole_polaron_mass_m_e": null, "mean_longitudinal_polar_phonon_meV": 23}, "ground_state": {"method": "r²SCAN+rVV10", "program": "dft", "energy_above_hull_meV_per_atom": 0, "magnetic_order": "none"}, "notes_on_the_results": {"notes": ["ε∞ is 5.23 and ε₀ is 16.9, and 1/ε∞ − 1/ε₀, as a mean over directions, is 0.129. The longitudinal polar modes that screen most lie between 12 and 65 meV. One mean stands for them only roughly.", "Electrons, at the zone-boundary point k = (0.5, 0, 0): the conductivity mass is 0.58, and α uses ⟨√m⟩² = 0.65. Summed over the polar modes, α is 2.67, and with a mean phonon of 22 meV the length √(ħ/2mω) is 16.2 Å. The polaron is bound by 61.6 meV, and its mass is 1.1. With the band's anisotropy, the coupling is taken to add to the polaron's mass as α = 3.02 would in a round band. By direction and band, the masses run from about 0.36 to 1.9 or more, so one mass stands for them only roughly. Another valley at the zone-boundary point k = (0, 0.5, 0.5), 0.05 eV further from the gap, is left out.", "Holes, at a point near k = (0.12, 0.17, −0.33): the conductivity mass is 0.28, and α uses ⟨√m⟩² = 3.1. Summed over the polar modes, α is 5.69, and with a mean phonon of 23 meV the length √(ħ/2mω) is 7.3 Å. The polaron is bound by 146 meV, and its mass is 0.44. With the band's anisotropy, the coupling is taken to add to the polaron's mass as α = 2.40 would in a round band. By direction and band, the masses run from about 1.2 to 26 or more, so one mass stands for them only roughly. The polaron's binding and mass are unsure, since so strongly coupled a carrier may well trap itself and hop, which a large polaron's model doesn't describe. None of these numbers for the holes counts as a value, since in some directions their band turns back short of the energy at which its mass is fitted, which can make the conductivity mass several times too light, and since in r²SCAN+rVV10 another valley at Γ, or a flat stretch of the band, lies within 0.05 eV of their edge, and the model leaves that out."]}, "run_times": {"this_property": ["r²SCAN+rVV10 finite-difference Γ-point phonons with their ground state (28 atoms, 24 k-points): 8.8 min on 16 vCPUs (Intel Xeon).", "r²SCAN DFPT permittivity and Born charges with their ground state (28 atoms, 24 k-points, further k-points of its own for the field's response): 98 s on 16 vCPUs (Intel Xeon).", "r²SCAN+rVV10 single point with band energies, 7 runs (28 atoms, 12 k-points): from 5 s (bands at 5 k-points) to 68 s (bands at 393 k-points) on 16 vCPUs, summing to 2.5 min.", "r²SCAN+rVV10 single point with band energies (28 atoms, 12 k-points, bands at 1 k-point): 25 s on 4 vCPUs (Intel Xeon).", "Together these used 3.5 vCPU-hours."]}}